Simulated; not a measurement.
{"formula": "Ca2GeSe4", "space_group": "Ama2", "property": "spin–orbit splittings at the band edges", "method": {"name": "r²SCAN with spin–orbit coupling", "program": "dft", "known_error": "In our tests on 11 semiconductors with no atom heavier than tellurium, r²SCAN's split-off energies were typically 5% under the measured ones (in Carrier and Wei, arXiv:cond-mat/0403409), while its gaps are usually too narrow, and its spin splittings have had only one test against measurement (Sakano et al., arXiv:1205.3005)."}, "notes": ["The bands, and so the gap, were made self-consistent with spin–orbit coupling, with no atom moved.", "Coordinates of k are in the reciprocal axes of the conventional cell.", "The remaining notes are on the crystal's structure and ground state.", "The gap in r²SCAN+rVV10 is typically 20 to 30% too narrow, by our tests."], "caution": "The crystal's structure or ground state is in some doubt; see the notes after the results.", "structure": {"cell": {"a": 9.97, "b": 10.249, "c": 7.142}, "sites": [["Ca", "4a", 0, 0, 0], ["Ca", "4b", 0.25, 0.1949, 0.4477], ["Ge", "4b", 0.25, 0.2731, 0.9648], ["Se", "4b", 0.25, 0.0698, 0.8041], ["Se", "4b", 0.25, 0.4369, 0.7331], ["Se", "8c", 0.0573, 0.2752, 0.1547]], "relaxed_in": "r²SCAN+rVV10", "starting_structure": "a calculated one from the Alexandria database"}, "values": {"r²SCAN_gap_without_the_coupling_eV": 1.96, "r²SCAN_gap_with_the_coupling_eV": 1.94, "valence_top_at": "zone-boundary point k = (0, 1, 0)", "conduction_bottom_at": "zone-boundary point k = (0, 1, 0)", "valence_spin_splitting_meV": 3, "valence_spin_splitting_coefficient_α_eV_Å": 0.12, "conduction_spin_splitting_meV": 0, "conduction_spin_splitting_coefficient_α_eV_Å": "under 0.05"}, "ground_state": {"method": "r²SCAN+rVV10", "program": "dft", "energy_above_hull_meV_per_atom": 36, "magnetic_order": "none"}, "notes_on_the_results": {"notes": ["Without the coupling, the valence edge at the zone-boundary point k = (0, 1, 0) has three levels within 258 meV. With it, the second pair of levels there lies 124 meV lower than the first, and the third 314 meV lower. The closest fit to one threefold level has a split-off energy of 156 meV. That doesn't count as a value, since without the coupling another level lies only 150 meV beyond them, and may be among those pairs.", "Without the coupling, the conduction edge isn't a threefold level that lies clear of the other bands, so it gets no split-off energy.", "Spins at the valence edge: the band's two branches lie 3.2 meV apart. The edge lies 0.013 Å⁻¹ from the zone-boundary point k = (0, 1, 0), where time reversal makes them meet, and under 1 meV higher than the band there. Near that point they part by 2αk, with a linear coefficient α of 0.12 eV Å along [0 1 0] and next to nothing across it. The spins keep mostly to one axis, along [1 0 0]. Their component along it makes up 99% of their squared length, with each direction of k weighted by its splitting squared. Rashba's pattern makes up 39% of the spins' squared length, with the same weights.", "Spins at the conduction edge: the band's two branches lie within 1 meV of each other. Near the zone-boundary point k = (0, 1, 0) they have no splitting that is linear in k, or one with a coefficient under 0.05 eV Å. The fit gives about 0.017, which is too small to be resolved here.", "The remaining notes are on the crystal's structure and ground state.", "Another structure of this formula, one built by analogy with a form of Ca₂SiSe₄, in space group Pnma, lies 17 meV per atom below the crystal."]}, "run_times": {"this_property": ["r²SCAN single point, 2 runs (14 atoms): 15 s (32 k-points) and 33 s (108 k-points) on 4 vCPUs (Intel Xeon).", "r²SCAN single point with band energies (14 atoms, 32 k-points, bands at 54 k-points): 15 s on 16 vCPUs (Intel Xeon).", "r²SCAN single point with band energies (14 atoms, 32 k-points, bands at 4 k-points): 26 s on 4 vCPUs (Intel Xeon).", "r²SCAN+SOC single point with band energies (14 atoms, 32 k-points, with a search for the band edges over many further k-points): 2.3 min on 16 vCPUs (Intel Xeon).", "Together these used 46 vCPU-minutes."]}}